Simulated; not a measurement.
{"formula": "Fr2PdAs2", "space_group": "Cmcm", "property": "refractive index and optical absorption", "method": {"name": "r²SCAN+rVV10 by independent particles, moved to HSE06's gap, without excitons, local fields, phonons or spin–orbit coupling", "program": "dft", "known_error": "In our tests on 54 crystals with direct gaps over 1.2 eV, it missed the refractive index measured below the gap by 3% on average, while Abbe numbers were about a quarter too high, and absorption near the edge was often only half the measured."}, "notes": ["The onsets share the error of HSE06's gap. In our tests on nine compounds of Pd, Pt or Ir without moments, none an oxide, fluoride or chloride, HSE06 missed the measured gap by 0.3 eV on average, either way.", "The remaining notes are on the crystal's structure and ground state.", "Nearly all the compounds of Fr from which the hull is built are copies of like elements' compounds, so a missing competing phase is likelier than usual."], "caution": "The crystal's structure or ground state is in some doubt; see the notes after the results.", "structure": {"cell": {"a": 7.156, "b": 15.13, "c": 6.403}, "sites": [["Fr", "4c", 0, 0.2096, 0.25], ["Fr", "4c", 0, 0.5899, 0.25], ["Pd", "4a", 0, 0, 0], ["As", "8g", 0.1678, 0.9002, 0.25]], "relaxed_in": "r²SCAN+rVV10", "starting_structure": "a guess, made by putting other elements into another crystal's structure, with its cell estimated from like compounds, by learned potentials and a fit to DFT's volumes"}, "values": {"refractive_index_at_long_wavelengths": 2.76, "electronic_permittivity": 7.61, "refractive_index_at_589_nm": 4.16, "refractive_index_at_589_nm_by_polarisation": {"along a": 3.17, "along b": 4.18, "along c": 4.94}, "birefringence_at_long_wavelengths": 0.261, "birefringence_at_589_nm": 1.769, "abbe_number": null, "onset_of_direct_absorption_at_1_per_μm_eV": 1.96, "onset_above_band_gap_eV": 0.62, "onset_of_direct_absorption_at_10_per_μm_eV": 2.11, "direct_absorption_at_589_nm_per_μm": 9.6, "efficiency_of_an_ideal_solar_cell_0.5_μm_thick_by_direct_absorption_percent": 14.9}, "ground_state": {"method": "r²SCAN+rVV10", "program": "dft", "energy_above_hull_meV_per_atom": 0, "magnetic_order": "none"}, "notes_on_the_results": {"notes": ["Every transition is moved up by 0.65 eV, which makes the least direct gap 1.81 eV, as in HSE06. The band gap in HSE06 is 1.34 eV, and without phonons nothing is absorbed between the two.", "The transition across r²SCAN+rVV10's least direct gap, at Γ, is forbidden or nearly so: its Kane energy 2|p|²/m is under 0.01 eV. The first transition at that point whose mean Kane energy is 1 eV or more lies 0.91 eV higher.", "The polarisations' onsets lie close together: their spread, from where one reaches 1 per μm to where all do, is 0.06 eV.", "Up to 9 eV, the mean ε₂, smoothed by 0.1 eV, has peaks of 12 at 2.4 eV and 6.7 at 4.4 eV.", "Light of 589 nm lies above the direct gap, so the index there is the real part of a complex one, which we haven't tested and which can change fast with the wavelength. The mean index doesn't rise from 656 nm to 486, where it is 3.51 and 2.86, so it has no Abbe number.", "Sunlight (AM1.5G) offers 35.0 mA/cm² above the band gap of 1.34 eV, of which a film 500 nm thick on a mirror, with no reflection at its front, absorbs 15.8 by direct transitions. With only the radiative loss of a perfect absorber with that gap, a film's efficiency would be 14.9%. With so indirect a gap a real film also absorbs with a phonon's help, as silicon does, and could be far more efficient.", "The remaining notes are on the crystal's structure and ground state.", "At its size, the gap in r²SCAN+rVV10 is typically 20 to 40% too narrow, by our tests, and can be under half the real one."]}, "run_times": {"this_property": ["HSE06 single point with band energies (10 atoms, 48 k-points, bands at 4 k-points): 43 s on 32 vCPUs (Intel Xeon).", "r²SCAN+rVV10 single point with independent-particle optics, 2 runs (10 atoms, 48 k-points): 68 s (1 k-point for the optics, 28 empty bands) and 13 min (70 empty bands, k·p interpolation between the k-points) on 4 vCPUs (Intel Xeon).", "Together these used 80 vCPU-minutes."]}}